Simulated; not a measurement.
{"subject": "A step of wet etching: the Ge–O bond of Ge(OH)₃–OGe(OH)₃, attacked in water by water, helped by NH₃, with 3 further water molecules", "context": "The cluster is a free molecule that stands for one site of GeO₂, with no lattice to hold it. The etchant is met in ammonia and the SC-1 clean. Clusters and etchants are crossed systematically, so this needn't be a workable etch, and one step's rate isn't a film's etch rate.", "cluster_smiles": "[OH][Ge]([OH])([OH])[O:2][Ge:1]([OH])([OH])[OH]", "etchant_smiles": "[OH2:3].N", "numbered_atoms": "1 is the centre, 2 leaves it, and 3 or an atom like it attacks. Protons on N, O, S and halogens are free to move, so the names are of the starting forms.", "total_charge": 0, "method": {"search": "A learned potential (OrbMol-v2), with a correction for the solvent that we fitted to DFT, searched at random for the complexes, intermediates and saddles, with protons passing directly or by way of the other molecules. It kept only paths on which the named etchant breaks the named bond, though a water may bind the centre too, and which leave the cluster's other bonds whole. So an attack by another of the molecules, on another bond or on a capping group may be faster. Most of that search ran on a quicker network that we taught to copy the potential, which then refined the lowest. All structures are closed shells, so no path by way of radicals, or of the solid's own electrons and holes, was searched.", "structures_and_vibrations": "B3LYP-D4 in PySCF, in a C-PCM continuum of water with SMD's radii (but at least 2 Å for metals), then converged the lowest candidates, followed each saddle downhill to both its ends by relaxations in short steps, and gave the vibrations, by differences of its forces. Its basis is def2-SVP on H to F, and def2-TZVP on heavier atoms without the main groups' f functions, with diffuse functions on N, chalcogens and halogens. Every structure, vibration and energy here is from DFT or beyond. ", "energies": "Final energies are single points by PySCF, in the def2-TZVPD basis with density fitting, in SMD's continuum of water at 25 °C, with SMD18's radii for Br and I and at least 2 Å for each metal. Elements past Kr have def2's scalar-relativistic core potentials, and there is no other relativity, no spin–orbit coupling and no counterpoise correction. The second continuum is C-PCM, with 1.2 times the van der Waals radii (1.32 Å for H, and at least 2.4 Å for metals) and no surface tensions. The values in a vacuum are on the same structures. There most ions with two or more negative charges don't bind their last electrons, which only the basis holds in. CCSD(T) is a composite estimate of its basis limit in a vacuum, with ωB97M-V's solvation energy added: Hartree–Fock in quadruple zeta, MP2's correlation extrapolated from triple and quadruple zeta (both by PySCF), and Psi4's DLPNO-CCSD(T) less its local MP2 in triple zeta, with its normal cut-offs, but for a tight one on pairs and looser ones on triples. The bases are jun-cc-pV(n+d)Z for H, B to F and Al to Cl, cc-pwCVnZ for the d block, and aug-cc-pwCVnZ less its highest diffuse shell for the heavier p block, with core potentials from Cu on. The d block's outer cores and the heavier p block's d shells are correlated, and other cores are frozen. On 14 small reactions of ours, the local approximation was 0.014 eV (0.6% of their mean size) from canonical CCSD(T) on average, and at most 0.04 eV (3%), and bound every complex a little too weakly.", "charges_and_bond_orders": "Charges, Wiberg's bond orders (both in intrinsic atomic orbitals) and frontier levels are ωB97M-V's in SMD. Atoms are numbered by their lines in that point's own structure, and angles are in degrees.", "free_energies": "A free energy adds to each method's energy the zero-point and thermal terms of a rigid rotor and harmonic oscillator, with Grimme's free-rotor entropy for soft modes, at 1 mol/L. Each state is the lowest arrangement that was found for it, with no symmetry number or entropy of conformers, so values are for one bond. Changes of conformer and of hydrogen bonds, the moves of protons away from an intermediate's centre or within the reactants' and products' complexes, and a metal's uptake of water are all taken to be fast.", "barriers_and_rates": "The barrier is the largest rise in free energy along the path, from the separate reactants, their complex, or any intermediate that is reached before that rise's top. B3LYP-D4, with estimated thermal terms, judges which minima off the path are so reached. But where such a minimum seemed deep enough to raise the barrier, and its way in lay within about 30 kJ/mol of that top, ωB97M-V at 25 °C settles it for all methods. Every method's barrier is along the path that is lowest by ωB97M-V, which needn't be its own lowest. Rates are Eyring's, with no tunnelling or recrossing. The continuum is that of pure water at 25 °C at every temperature, which is a rough stand-in for a hot or concentrated bath, and its own entropy is counted in the energy. Bringing molecules together costs a gas's entropy here, so a barrier from the separate reactants probably grows too fast with temperature, by roughly 15 kJ/mol in 100 K, and these rates give no reliable activation energy."}, "known_errors": "These calculations missed their check against measurements, in every method. On 31 measured rates of molecules in water, ωB97M-V's barriers are 13 kJ/mol (17%) off on average, which is over a hundredfold in rate. It orders 49 of 53 clearly different pairs of molecules' rates rightly, but its differences are about as far off as the measured ones are large. Against 19 etch rates of Si, Ge and their compounds, each taken as one site's barrier, it's 27 kJ/mol (30%) off, and orders only 16 of 21 clear pairs rightly, so it doesn't predict selectivities. Its 22 activation energies are 30 kJ/mol (51%) too low on average. No molecule tested an oxidation, fluoride's attack on Si, or any bond of Si or Ge but Si–O, and nothing tested HfO₂, ZrO₂, a low-k film or any III–V compound but AlN. Water's own path also runs in such a bath, so a barrier above water's doesn't mean that this etchant slows the step. In our own tests, three new searches in place of the one, with an earlier and less thorough way of following them up, moved 102 barriers by 4 kJ/mol (6%) on average, 13 of them by over 10, and by at most 26. Converging and vibrating the structures again in a triple-zeta basis on every atom moved 21 smaller cases' barriers by 1.2 kJ/mol (1.4%) on average, and by at most 4. The forces leave out the grid's response. Adding it, on a finer grid, moved 34 structures' free energies by 0.3 kJ/mol on average (0.4% of a typical barrier), and by at most 3.", "separate_reactants": {"about": "The zero of every level is the cluster alone at 1 mol/L, and the etchant together with its waters at 1 mol/L, each in the continuum.", "cluster": {"centre": "Ge6", "centre's_charge": 1.8, "centre's_neighbours": [{"atoms": "Ge6–O5", "group": "O(Ge), which leaves", "length_ang": 1.78, "bond_order": 0.73, "charge": -0.94, "hydrogen_bonds_accepted": 0}, {"atoms": "Ge6–O7", "group": "OH", "length_ang": 1.769, "bond_order": 0.79, "charge": -0.87, "hydrogen_bonds_accepted": 0, "angle_from_the_leaving_atom": 110}, {"atoms": "Ge6–O8", "group": "OH", "length_ang": 1.774, "bond_order": 0.78, "charge": -0.88, "hydrogen_bonds_accepted": 0, "angle_from_the_leaving_atom": 110}, {"atoms": "Ge6–O9", "group": "OH", "length_ang": 1.768, "bond_order": 0.79, "charge": -0.87, "hydrogen_bonds_accepted": 0, "angle_from_the_leaving_atom": 111}], "highest_filled_eV": -11.494, "lowest_empty_eV": 0.254}, "etchant_with_its_waters": {"molecules": "NH₃ + 4 H₂O", "highest_filled_eV": -10.638, "imaginary_modes_counted_as_real_per_cm": ["34i"]}}, "mechanism": "associative: the centre takes a new group, and the bond breaks afterwards", "lowest_path_found": [{"point": "the reactants' complex", "molecules": "Ge₂H₅O₇⁻ + NH₄⁺ + 4 H₂O", "free_energy_at_25_C_kJ_per_mol": {"ωB97M-V": 8.9, "PBE0-D3(BJ)": -1.5, "r²SCAN-D4": -9.2, "LC-ωPBE-D3(BJ)": 8.2, "ωB97M-V in C-PCM": 9.2}, "energy_without_thermal_terms_by_ωB97M-V_kJ_per_mol": -78.4, "centre": "Ge6", "centre's_charge": 1.77, "centre's_neighbours": [{"atoms": "Ge6–O5", "group": "O(Ge), which leaves", "length_ang": 1.773, "bond_order": 0.75, "charge": -0.95, "hydrogen_bonds_accepted": 0}, {"atoms": "Ge6–O7", "group": "OH", "length_ang": 1.769, "bond_order": 0.8, "charge": -0.9, "hydrogen_bonds_accepted": 0, "angle_from_the_leaving_atom": 111}, {"atoms": "Ge6–O8", "group": "OH", "length_ang": 1.777, "bond_order": 0.76, "charge": -0.87, "hydrogen_bonds_accepted": 1, "angle_from_the_leaving_atom": 111}, {"atoms": "Ge6–O9", "group": "OH", "length_ang": 1.772, "bond_order": 0.79, "charge": -0.87, "hydrogen_bonds_accepted": 0, "angle_from_the_leaving_atom": 109}]}, {"point": "saddle 1", "what": "Between the two ends of its descents, Ge6–O14 forms and H15 moves from O14 to O1.", "unstable_mode_per_cm": "733i", "that_mode_mostly_changes": ["O1–H15", "O14–H15"], "free_energy_at_25_C_kJ_per_mol": {"ωB97M-V": 24.8, "PBE0-D3(BJ)": 18.5, "r²SCAN-D4": 0.9, "LC-ωPBE-D3(BJ)": 26.5, "ωB97M-V in C-PCM": 20.8}, "energy_without_thermal_terms_by_ωB97M-V_kJ_per_mol": -61.1, "centre": "Ge6", "centre's_charge": 1.71, "centre's_neighbours": [{"atoms": "Ge6–O5", "group": "O(Ge), which leaves", "length_ang": 1.803, "bond_order": 0.7, "charge": -0.96, "hydrogen_bonds_accepted": 0}, {"atoms": "Ge6–O7", "group": "OH", "length_ang": 1.809, "bond_order": 0.71, "charge": -0.87, "hydrogen_bonds_accepted": 1, "angle_from_the_leaving_atom": 121}, {"atoms": "Ge6–O8", "group": "OH", "length_ang": 1.8, "bond_order": 0.74, "charge": -0.88, "hydrogen_bonds_accepted": 0, "angle_from_the_leaving_atom": 118}, {"atoms": "Ge6–O9", "group": "OH", "length_ang": 1.866, "bond_order": 0.6, "charge": -0.88, "hydrogen_bonds_accepted": 1, "angle_from_the_leaving_atom": 89}, {"atoms": "Ge6–O14", "group": "OH₂", "length_ang": 2.052, "bond_order": 0.41, "charge": -0.78, "hydrogen_bonds_accepted": 0, "angle_from_the_leaving_atom": 87}], "other_changing_bonds": [{"atoms": "O1–H15", "length_ang": 1.267, "bond_order": 0.37}, {"atoms": "O14–H15", "length_ang": 1.172, "bond_order": 0.47}]}, {"point": "intermediate 1", "what": "an adduct", "molecules": "Ge₂H₇O₈⁻ + NH₄⁺ + 3 H₂O", "free_energy_at_25_C_kJ_per_mol": {"ωB97M-V": 2.1, "PBE0-D3(BJ)": 2.4, "r²SCAN-D4": -9.9, "LC-ωPBE-D3(BJ)": 7.6, "ωB97M-V in C-PCM": -3.7}, "energy_without_thermal_terms_by_ωB97M-V_kJ_per_mol": -92.1, "centre": "Ge6", "centre's_charge": 1.71, "centre's_neighbours": [{"atoms": "Ge6–O5", "group": "O(Ge), which leaves", "length_ang": 1.911, "bond_order": 0.53, "charge": -0.95, "hydrogen_bonds_accepted": 1}, {"atoms": "Ge6–O7", "group": "OH", "length_ang": 1.813, "bond_order": 0.71, "charge": -0.89, "hydrogen_bonds_accepted": 0, "angle_from_the_leaving_atom": 86}, {"atoms": "Ge6–O8", "group": "OH", "length_ang": 1.877, "bond_order": 0.62, "charge": -0.93, "hydrogen_bonds_accepted": 0, "angle_from_the_leaving_atom": 177}, {"atoms": "Ge6–O9", "group": "OH", "length_ang": 1.83, "bond_order": 0.68, "charge": -0.87, "hydrogen_bonds_accepted": 1, "angle_from_the_leaving_atom": 88}, {"atoms": "Ge6–O13", "group": "OH", "length_ang": 1.841, "bond_order": 0.63, "charge": -0.83, "hydrogen_bonds_accepted": 2, "angle_from_the_leaving_atom": 88}]}, {"point": "saddle 2", "what": "Between the two ends of its descents, Ge6–O5 breaks.", "unstable_mode_per_cm": "84i", "that_mode_mostly_changes": ["O5–Ge6"], "free_energy_at_25_C_kJ_per_mol": {"ωB97M-V": 32.5, "PBE0-D3(BJ)": 29.5, "r²SCAN-D4": 18.2, "LC-ωPBE-D3(BJ)": 36.0, "ωB97M-V in C-PCM": 31.4}, "energy_without_thermal_terms_by_ωB97M-V_kJ_per_mol": -55.5, "centre": "Ge6", "centre's_charge": 1.74, "centre's_neighbours": [{"atoms": "Ge6–O5", "group": "O(Ge), which leaves", "length_ang": 2.524, "bond_order": 0.16, "charge": -0.99, "hydrogen_bonds_accepted": 1}, {"atoms": "Ge6–O7", "group": "OH", "length_ang": 1.806, "bond_order": 0.71, "charge": -0.9, "hydrogen_bonds_accepted": 0, "angle_from_the_leaving_atom": 170}, {"atoms": "Ge6–O8", "group": "OH", "length_ang": 1.774, "bond_order": 0.78, "charge": -0.88, "hydrogen_bonds_accepted": 0, "angle_from_the_leaving_atom": 84}, {"atoms": "Ge6–O9", "group": "OH", "length_ang": 1.788, "bond_order": 0.76, "charge": -0.89, "hydrogen_bonds_accepted": 0, "angle_from_the_leaving_atom": 72}, {"atoms": "Ge6–O13", "group": "OH", "length_ang": 1.793, "bond_order": 0.72, "charge": -0.86, "hydrogen_bonds_accepted": 1, "angle_from_the_leaving_atom": 85}]}, {"point": "the products' complex", "molecules": "GeH₃O₄⁻ + GeH₄O₄ + NH₄⁺ + 3 H₂O", "free_energy_at_25_C_kJ_per_mol": {"ωB97M-V": 19.8, "PBE0-D3(BJ)": 7.2, "r²SCAN-D4": 0.8, "LC-ωPBE-D3(BJ)": 17.5, "ωB97M-V in C-PCM": 26.8}, "energy_without_thermal_terms_by_ωB97M-V_kJ_per_mol": -65.0, "centre": "Ge6", "centre's_charge": 1.77, "centre's_neighbours": [{"atoms": "Ge6–O5", "group": "O(Ge), which leaves", "length_ang": 3.603, "bond_order": 0, "charge": -1.01, "hydrogen_bonds_accepted": 2}, {"atoms": "Ge6–O7", "group": "OH", "length_ang": 1.772, "bond_order": 0.79, "charge": -0.87, "hydrogen_bonds_accepted": 0}, {"atoms": "Ge6–O8", "group": "OH", "length_ang": 1.768, "bond_order": 0.78, "charge": -0.88, "hydrogen_bonds_accepted": 1}, {"atoms": "Ge6–O9", "group": "OH", "length_ang": 1.773, "bond_order": 0.79, "charge": -0.89, "hydrogen_bonds_accepted": 0}, {"atoms": "Ge6–O13", "group": "OH", "length_ang": 1.786, "bond_order": 0.74, "charge": -0.86, "hydrogen_bonds_accepted": 1}]}], "barrier": {"at_25_C_kJ_per_mol": {"ωB97M-V": 32.5, "PBE0-D3(BJ)": 31.1, "r²SCAN-D4": 28.0, "LC-ωPBE-D3(BJ)": 36.0, "ωB97M-V in C-PCM": 35.1}, "range_over_the_methods_kJ_per_mol": 8.0, "that_range_as_percent_of_ωB97M-V's_barrier": 25, "by_ωB97M-V_it_runs": "from the separate reactants to saddle 2", "its_parts_by_ωB97M-V_kJ_per_mol": {"energy_in_a_vacuum": -56.4, "the_continuum": 0.8, "zero_point_energy": 20.4, "thermal_enthalpy": -8.3, "minus_T_times_entropy": 75.9}, "the_same_rise_by_the_structures'_B3LYP-D4_kJ_per_mol": 16.1}, "rates": [{"celsius": 25, "barrier_by_ωB97M-V_kJ_per_mol": 32.5, "log10_of_the_rate_per_second_with_1_mol_per_L_of_etchant": {"ωB97M-V": 7.1, "PBE0-D3(BJ)": 7.3, "r²SCAN-D4": 7.9, "LC-ωPBE-D3(BJ)": 6.5, "ωB97M-V in C-PCM": 6.6}, "log10_of_the_dilute_rate_constant_from_the_separate_reactants_by_ωB97M-V_L_per_mol_s": 7.1}, {"celsius": 80, "barrier_by_ωB97M-V_kJ_per_mol": 46.2, "log10_of_the_rate_per_second_with_1_mol_per_L_of_etchant": {"ωB97M-V": 6.0, "PBE0-D3(BJ)": 6.5, "r²SCAN-D4": 8.2, "LC-ωPBE-D3(BJ)": 5.5, "ωB97M-V in C-PCM": 6.2}}], "net_reaction": {"about": "That bond's reaction with the neutral reagent, between separate molecules in the continuum with no explicit water, each at 1 mol/L but for water, which is pure. Against eight measured equilibria, ωB97M-V's net reactions are 28 kJ/mol (109%) too favourable for the four in which HF replaces a borate's OH, and 6 (47%) off on average for the rest.", "smiles": "O + [OH][Ge]([OH])([OH])[O][Ge]([OH])([OH])[OH] >> [OH][Ge]([OH])([OH])[OH] + [OH][Ge]([OH])([OH])[OH]", "free_energy_at_25_C_kJ_per_mol": {"ωB97M-V": -7.4, "PBE0-D3(BJ)": -7.2, "r²SCAN-D4": -7.9, "LC-ωPBE-D3(BJ)": -6.9, "CCSD(T)": -6.5, "ωB97M-V in C-PCM": -3.5}, "energy_without_thermal_terms_by_ωB97M-V_kJ_per_mol": 12.1}, "other_saddles_or_held_points": {"about": "These are the structures' own B3LYP-D4 energies, with no thermal terms, above the reactants' complex. None is on the paths above.", "list": [{"between": ["the products' complex", "an adduct"], "is_a_saddle": true, "energy_kJ_per_mol": 47.3, "changing_bonds_ang": ["O–Ge 2.35"]}, {"between": ["intermediate 1", "an adduct"], "is_a_saddle": true, "energy_kJ_per_mol": 59.6, "changing_bonds_ang": ["O–H 1.14", "N–H 1.63", "O–H 1.03", "O–H 1.29"]}]}, "starts_in_the_search": 11425, "series": ["Ge–OGe(OH)₃, with OH or F on the centre, in which what changes is the number of F groups on the centre", "Ge(OH)₃ bound to a bridge or a halogen, in which what changes is the group that leaves", "M(OH)₃–OM(OH)₃, in which what changes is the element M", "Ge(OH)₃–OGe(OH)₃ with each etchant"], "structures_ang": {"the separate cluster": ["O -1.713 0.677 0.645", "Ge -0.489 -0.357 1.429", "O 0.066 0.239 2.997", "O -1.063 -1.975 1.843", "O 0.837 -0.387 0.258", "Ge 0.955 0.186 -1.424", "O 2.352 1.255 -1.607", "O -0.570 0.955 -1.904", "O 1.410 -1.136 -2.508", "H -2.595 0.633 1.051", "H 0.411 1.146 2.950", "H -1.401 -2.460 1.071", "H 2.268 2.072 -1.087", "H -1.192 0.974 -1.143", "H 0.725 -1.821 -2.571"], "the reactants' complex": ["O 1.360 0.846 0.022", "Ge 0.171 1.350 1.168", "O 0.823 2.667 2.189", "O -1.337 1.998 0.461", "O -0.303 0.033 2.302", "Ge -0.332 -1.722 2.053", "O 1.277 -2.413 2.306", "O -1.022 -2.137 0.469", "O -1.482 -2.459 3.183", "O -2.637 -0.188 -0.628", "N 0.839 1.938 -2.386", "O 0.731 -1.386 -1.389", "O 3.111 -0.805 1.146", "O -1.190 0.010 -2.946", "H -1.848 -0.059 -2.213", "H 0.168 3.006 2.820", "H -1.875 1.270 0.066", "H 1.989 -1.834 1.911", "H -0.356 -1.957 -0.260", "H -1.248 -2.306 4.112", "H -3.590 -0.336 -0.528", "H -2.190 -0.941 -0.168", "H 0.059 1.348 -2.740", "H 1.633 1.884 -3.031", "H 1.116 1.566 -1.419", "H 0.130 -1.028 -2.075", "H 0.533 2.913 -2.315", "H 3.629 -0.304 1.793", "H 2.498 -0.133 0.721", "H 0.998 -0.580 -0.867", "H -1.658 -0.239 -3.757"], "saddle 1": ["O 1.652 1.409 -0.895", "Ge 0.280 2.065 -0.037", "O 0.345 3.800 0.362", "O -1.299 1.965 -0.864", "O 0.146 1.137 1.485", "Ge 0.367 -0.644 1.658", "O -0.216 -1.786 0.381", "O 1.322 -1.259 3.054", "O -1.254 -0.726 2.578", "O 1.873 -2.391 -1.352", "N -3.063 0.860 1.236", "O -1.414 -0.546 -1.844", "O 1.149 -0.262 -2.901", "O 2.134 -0.415 0.639", "H 1.988 0.449 -0.139", "H 1.179 4.050 0.789", "H -1.392 1.073 -1.303", "H 0.502 -2.098 -0.216", "H 2.263 -1.281 2.821", "H -1.529 -1.640 2.746", "H 2.023 -3.241 -1.790", "H 1.685 -1.732 -2.065", "H -3.468 1.552 1.875", "H -2.415 0.214 1.770", "H -2.523 1.347 0.494", "H -0.597 -0.510 -2.390", "H -3.822 0.321 0.806", "H 1.361 0.451 -2.230", "H 1.485 0.047 -3.755", "H -1.116 -1.003 -1.024", "H 2.357 -1.207 0.111"], "intermediate 1": ["O 0.463 -1.143 2.892", "Ge -0.723 -1.042 1.593", "O -2.292 -1.403 2.355", "O -0.330 -2.266 0.334", "O -0.790 0.532 0.806", "Ge -1.987 0.902 -0.637", "O -1.341 2.595 -0.581", "O -3.100 1.200 -2.120", "O -3.360 0.380 0.455", "O 2.923 -0.601 1.838", "N 1.724 1.564 0.362", "O 1.552 0.063 -2.060", "O -1.115 -0.397 -1.608", "O 2.385 -2.018 -0.391", "H 1.387 -0.968 2.573", "H -2.959 -0.898 1.837", "H -0.614 -1.872 -0.524", "H -1.723 3.109 -1.309", "H -3.788 1.854 -1.925", "H -4.188 0.327 -0.046", "H 3.734 -0.859 2.301", "H 2.866 -1.173 1.025", "H 0.734 1.301 0.601", "H 1.879 2.570 0.462", "H 2.359 1.029 0.980", "H 1.732 0.166 -3.006", "H 0.575 -0.086 -1.982", "H -1.580 -0.552 -2.446", "H 1.880 1.261 -0.617", "H 1.477 -2.256 -0.100", "H 2.221 -1.318 -1.063"], "saddle 2": ["O 0.205 -2.258 -2.343", "Ge 0.695 -1.295 -0.929", "O 1.981 -2.284 -0.193", "O 1.421 0.271 -1.533", "O -0.560 -0.769 0.126", "Ge -1.843 1.382 -0.186", "O -2.988 2.777 -0.260", "O -0.845 1.958 1.162", "O -3.019 0.057 0.054", "O -1.801 -0.700 -3.444", "N -0.099 -0.916 2.707", "O 1.890 1.532 0.840", "O -1.065 1.447 -1.801", "O 2.707 -0.788 2.045", "H -0.538 -1.793 -2.805", "H 2.322 -1.841 0.621", "H 2.066 0.164 -2.251", "H -3.798 2.557 -0.744", "H 0.111 1.732 1.070", "H -2.452 -0.741 0.096", "H -2.677 -1.017 -3.176", "H -1.638 0.093 -2.882", "H -0.505 -1.754 3.133", "H 0.930 -0.940 2.802", "H -0.468 -0.086 3.181", "H 2.384 2.366 0.834", "H 1.865 1.222 -0.097", "H -0.119 1.168 -1.776", "H -0.325 -0.871 1.643", "H 2.569 0.117 1.673", "H 3.596 -0.790 2.430"], "the products' complex": ["O 0.561 -1.928 -2.514", "Ge 1.298 -1.502 -0.955", "O 2.790 -2.492 -1.020", "O 1.796 0.256 -1.042", "O 0.340 -1.692 0.460", "Ge -1.362 1.482 0.402", "O -2.960 2.244 0.320", "O -1.735 -0.208 0.758", "O -0.416 2.276 1.675", "O -1.601 -0.322 -2.936", "N 1.255 -0.707 2.750", "O 2.198 1.579 1.318", "O -0.567 1.661 -1.187", "O -3.403 -1.367 -1.089", "H -0.244 -1.372 -2.698", "H 3.243 -2.521 -0.162", "H 2.406 0.437 -1.776", "H -2.911 3.211 0.248", "H -0.912 -0.809 0.619", "H 0.554 2.093 1.574", "H -2.311 -0.712 -2.375", "H -1.291 0.448 -2.411", "H 1.752 0.163 2.487", "H 0.904 -1.165 1.836", "H 0.462 -0.475 3.355", "H 2.911 2.234 1.287", "H 2.174 1.147 0.429", "H 0.336 1.255 -1.179", "H 1.888 -1.335 3.253", "H -2.886 -0.946 -0.359", "H -4.269 -0.932 -1.068"]}, "run_times": ["search by a learned potential (OrbMol-v2) plus a model of solvation (31 atoms): 641 s on 32 vCPUs (AMD EPYC).", "convergence of saddles, with the descents to their ends, by B3LYP-D4 in C-PCM water, in PySCF, 4 runs (31 atoms): 1,132 to 1,371 s each on 16 vCPUs (AMD EPYC, Intel Xeon).", "relaxation of the lowest candidates by B3LYP-D4 in C-PCM water, in PySCF, 3 runs (31 atoms): 594 to 808 s each on 16 vCPUs (AMD EPYC, Intel Xeon).", "vibrations by B3LYP-D4 in C-PCM water, in PySCF, 5 runs (31 atoms): 1,033 to 1,242 s each on 32 vCPUs (AMD EPYC, Intel Xeon).", "def2-TZVPD single points in PySCF, in four functionals in SMD water, and in ωB97M-V also in C-PCM and a vacuum, 7 runs (31 atoms): 899 to 1,458 s each on 8 vCPUs (AMD EPYC, Intel Xeon).", "search by a learned potential (OrbMol-v2) plus a model of solvation, 2 runs (15 to 16 atoms): 130 to 433 s each on 16 vCPUs (AMD EPYC).", "relaxation of the lowest candidates by B3LYP-D4 in C-PCM water, in PySCF (15 atoms): 366 s on 8 vCPUs (Intel Xeon).", "vibrations by B3LYP-D4 in C-PCM water, in PySCF (15 atoms): 256 s on 16 vCPUs (AMD EPYC).", "relaxation of the lowest candidates by B3LYP-D4 in C-PCM water, in PySCF, 3 runs (3 to 16 atoms): 17 to 155 s each on 4 vCPUs (AMD EPYC, Intel Xeon).", "vibrations by B3LYP-D4 in C-PCM water, in PySCF, 3 runs (3 to 16 atoms): 7 to 267 s each on 4 vCPUs (AMD EPYC).", "search by a learned potential (OrbMol-v2) plus a model of solvation, 2 runs (3 to 9 atoms): 10 to 198 s each on 4 vCPUs (AMD EPYC, Intel Xeon).", "def2-TZVPD single points in PySCF, in four functionals in SMD water, and in ωB97M-V also in C-PCM and a vacuum, 4 runs (3 to 16 atoms): 18 to 336 s each on 4 vCPUs (AMD EPYC)."]}